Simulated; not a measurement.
{"formula": "KNaGa2Cl8", "space_group": "R-3", "property": "effective masses", "method": {"name": "r²SCAN+rVV10 without spin–orbit coupling or phonons, as the bare bands' conductivity masses, averaged over each edge's carriers at 300 K", "program": "The DFT code and BoltzTraP2 26.3.1", "known_error": "We have no test on bands as narrow as its holes', whose masses depend strongly on the functional, and whose real carriers often hop as small polarons, while in our tests the electrons' masses of 12 semiconductors were 8% off HSE06's."}, "notes": ["A carrier's mass is the harmonic mean over directions.", "The distance to the next band is the least at one k-point, among the states within 0.1 eV of the edge.", "Spin–orbit coupling splits a degenerate valence top, and can make the holes' density-of-states mass lighter.", "The remaining notes are on the crystal's structure and ground state.", "The gap of a halide in r²SCAN+rVV10 is typically 25 to 35% too narrow, by our tests."], "values": {"electron_mass_mₑ": 0.58, "electron_masses_by_direction_mₑ": {"in the ab plane": 0.54, "along c": 0.67}, "electron_density_of_states_mass_mₑ": 0.56, "effective_density_of_conduction_states_at_300_K_per_cm3": 1e+19, "conduction_bottom_at": "Γ", "distance_to_the_next_conduction_band_eV": 0.67, "hole_mass_mₑ": 13, "hole_masses_by_direction_mₑ": {"in the ab plane": 14, "along c": 12}, "hole_density_of_states_mass_mₑ": 22, "effective_density_of_valence_states_at_300_K_per_cm3": 2.6e+21, "valence_top_at": "Γ", "distance_to_the_next_valence_band_eV": 0.0}, "structure": {"cell": {"a": 6.355, "c": 26.858}, "sites": [["K", "3a", 0, 0, 0], ["Na", "3b", 0, 0, 0.5], ["Ga", "6c", 0, 0, 0.2523], ["Cl", "6c", 0, 0, 0.3334], ["Cl", "18f", -0.0065, 0.3542, 0.4394]], "relaxed_in": "r²SCAN+rVV10", "starting_structure": "a calculated one from the Alexandria database"}, "ground_state": {"method": "r²SCAN+rVV10", "program": "dft", "energy_above_hull_meV_per_atom": 4, "magnetic_order": "none"}, "notes_on_the_results": {"notes": ["Two bands meet at the valence top, to within 5 meV."]}, "run_times": {"this_property": ["r²SCAN+rVV10 single point with band energies, 5 runs (12 atoms, 32 k-points): from 8 s (bands at 35 k-points) to 40 s (bands at 320 k-points) on 16 vCPUs, summing to 95 s.", "r²SCAN+rVV10 single point with band energies (12 atoms, 32 k-points, bands at 14 k-points): 14 s on 4 vCPUs (Intel Xeon).", "BoltzTraP2, band interpolation and Boltzmann transport (12 atoms, 9 bands, 537 irreducible k-points): 17 s on 4 vCPUs (AMD EPYC).", "Together these used 27 vCPU-minutes."]}}